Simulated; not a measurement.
{"formula": "Cs2SnP4O13", "space_group": "P-1", "property": "Mössbauer parameters", "of": {"nucleus": "119Sn"}, "method": {"name": "r²SCAN", "program": "dft", "known_error": "In our tests its isomer shifts missed 27 measured ones by 0.12 mm/s on average, and its splittings were typically a quarter off, and too large for tin(II)."}, "notes": ["The parameters are for atoms at rest. Velocities are for the γ ray of 23.87 keV. The splitting has the sign of eQVzz, for the excited level's tabulated quadrupole moment Q of −132 mb (Stone, IAEA, INDC(NDS)-0833, 2021).", "The isomer shift is against CaSnO₃ or SnO₂, from the density at the nucleus by a straight line that is fitted to the measured shifts of 27 sites. How well it ranks similar crystals hasn't been tested.", "Spin–orbit coupling is left out, which can move the gradients at and beside Sn. In our tests it moved some heavy elements' by next to nothing, and Bi's in Bi₂Se₃ by over half.", "The remaining notes are on the crystal's structure and ground state.", "The gap in r²SCAN is typically 20 to 30% too narrow, by our tests."], "structure": {"cell": {"a": 5.187, "b": 8.093, "c": 15.958, "alpha": 85, "beta": 84.3, "gamma": 79.54}, "sites": [["Cs", "2i", 0.1849, 0.2401, 0.4903], ["Cs", "2i", 0.2326, 0.1945, 0.9732], ["Sn", "2i", 0.0499, 0.4383, 0.2411], ["P", "2i", 0.1648, 0.911, 0.6946], ["P", "2i", 0.1841, 0.8211, 0.2121], ["P", "2i", 0.3774, 0.7272, 0.8512], ["P", "2i", 0.474, 0.5977, 0.3388], ["O", "2i", 0.0162, 0.0967, 0.7137], ["O", "2i", 0.0447, 0.2012, 0.2957], ["O", "2i", 0.0607, 0.6761, 0.1876], ["O", "2i", 0.2296, 0.5846, 0.8358], ["O", "2i", 0.2265, 0.4637, 0.667], ["O", "2i", 0.2463, 0.9413, 0.1423], ["O", "2i", 0.2813, 0.8153, 0.9286], ["O", "2i", 0.3116, 0.9229, 0.6114], ["O", "2i", 0.3269, 0.3444, 0.1503], ["O", "2i", 0.3367, 0.4552, 0.3165], ["O", "2i", 0.3505, 0.86, 0.7689], ["O", "2i", 0.3693, 0.6708, 0.4194], ["O", "2i", 0.4363, 0.7412, 0.2601]], "relaxed_in": "r²SCAN", "starting_structure": "a guess, made by putting other elements into another crystal's structure, and relaxing or resizing it with learned potentials"}, "values": {"sites": {"Sn": {"isomer_shift_mm_per_s": -0.19, "quadrupole_splitting_mm_per_s": -0.42, "Vzz_1e21_V_per_m2": 4.99, "asymmetry": 0.39, "Vzz_axis": "at 51° to its shortest bond (to O)"}}}, "ground_state": {"method": "r²SCAN", "program": "dft", "energy_above_hull_meV_per_atom": 0, "magnetic_order": "none"}, "notes_on_the_results": {"notes": ["By Löwdin's projections, Sn's valence shell holds 0.76 s and 1.38 p electrons, of which the p orbital along the axis of Vzz holds 0.45 electrons, and the two across it 0.47 each on average. These counts move charge from anions to cations, so they compare only between sites with like neighbours, and to about 0.03 electron. In our tests an imbalance of under 0.2 electron followed the gradient poorly. In a few test crystals an s electron was worth about +3.6 mm/s of shift, and a p electron −0.4."]}, "run_times": {"this_property": ["r²SCAN single point with electric field gradients (40 atoms, 70 k-points): 39 s on 16 vCPUs (Intel Xeon).", "r²SCAN single point (40 atoms, 70 k-points): 59 s on 16 vCPUs (Intel Xeon).", "Together these used 26 vCPU-minutes."]}}